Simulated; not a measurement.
{"formula": "La5Pt2N2", "space_group": "Ima2", "property": "electric field gradients and quadrupole couplings", "method": {"name": "r²SCAN+rVV10", "program": "dft", "known_error": "In our tests on 74 crystals, 83 quadrupole couplings of various elements lay typically 10% from the measured ones, and within 25% four times in five, though small ones can be far off."}, "notes": ["The gradients are for atoms at rest. Vzz is the tensor's principal value of largest size. A coupling is the size of eQVzz/h, for the isotope's tabulated quadrupole moment Q (Stone, IAEA, INDC(NDS)-0833, 2021). A site's number counts its element's sites in the structure's order.", "Spin–orbit coupling is left out, which can move the gradients at and beside Pt. In our tests it moved some heavy elements' by next to nothing, and Bi's in Bi₂Se₃ by over half."], "caution": "Some of these results are doubtful; see the notes after them.", "structure": {"cell": {"a": 18.089, "b": 7.232, "c": 6.969}, "sites": [["La", "4b", 0.25, 0.1223, 0], ["La", "8c", 0.0194, 0.2458, 0.1674], ["La", "8c", 0.1417, 0.5796, 0.9385], ["Pt", "8c", 0.1015, 0.5289, 0.4021], ["N", "4a", 0, 0, 0.4163], ["N", "4b", 0.25, 0.0768, 0.3525]], "relaxed_in": "r²SCAN+rVV10", "starting_structure": "a calculated one from the Alexandria database"}, "values": {"sites": {"La1": {"Vzz_1e21_V_per_m2": -19.0, "asymmetry": 0.01, "isotope": "139La", "quadrupole_coupling_size_MHz": 94.5, "highest_NQR_line_MHz": 20.2}, "La2": {"Vzz_1e21_V_per_m2": -28.9, "asymmetry": 0.3, "isotope": "139La", "quadrupole_coupling_size_MHz": 144, "highest_NQR_line_MHz": 30.5}, "La3": {"Vzz_1e21_V_per_m2": -26.1, "asymmetry": 0.19, "isotope": "139La", "quadrupole_coupling_size_MHz": 130, "highest_NQR_line_MHz": 27.8}, "Pt": {"Vzz_1e21_V_per_m2": null}, "N1": {"Vzz_1e21_V_per_m2": 1.88, "asymmetry": 0.09, "Vzz_axis": "towards a neighbouring La", "isotope": "14N", "quadrupole_coupling_size_MHz": 0.93, "highest_NQR_line_MHz": 0.719}, "N2": {"Vzz_1e21_V_per_m2": 1.12, "asymmetry": 0.43, "Vzz_axis": "at 78° to its shortest bond (to La)", "isotope": "14N", "quadrupole_coupling_size_MHz": 0.555, "highest_NQR_line_MHz": 0.476}}}, "ground_state": {"method": "r²SCAN+rVV10", "program": "dft", "energy_above_hull_meV_per_atom": 86, "magnetic_order": "none"}, "notes_on_the_results": {"notes": ["In 10²¹ V/m², Vzz comes out as −20.1 (asymmetry 0.87) at Pt. That isn't given as a value, since it's what is left of large parts that cancel, on which our codes have disagreed.", "By Löwdin's projections, N1's p orbital along the axis of Vzz holds 1.34 electrons, and the two across it 1.39 each on average; N2's p orbital along the axis of Vzz holds 1.35 electrons, and the two across it 1.37 each on average. These counts move charge from anions to cations, so they compare only between sites with like neighbours, and to about 0.03 electron. In our tests an imbalance of under 0.2 electron followed the gradient poorly.", "At La1, La2 and La3, a coarser mesh of k-points may change the gradient by up to a quarter, or by 0.04 × 10²¹ V/m² where it is small.", "Where the asymmetry is near 1, Vzz's sign and axis say little."]}, "run_times": {"this_property": ["r²SCAN+rVV10 single point with electric field gradients, 2 runs (18 atoms): 30 s (200 k-points) and 62 s (480 k-points) on 16 vCPUs (AMD EPYC).", "r²SCAN+rVV10 single point (18 atoms, 200 k-points): 54 s on 16 vCPUs (AMD EPYC).", "Together these used 39 vCPU-minutes."]}}